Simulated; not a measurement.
{"formula": "In2Ga", "space_group": "C2/m", "property": "optical response and colour of a metal", "method": {"name": "r²SCAN", "program": "dft", "known_error": "In our tests on 21 metals, its reflectance near 633 nm missed the measured one by 4 percentage points in the median, but by 19 to 28 in copper, TiN and AuAl₂, and in an earlier test by 38 in VN."}, "notes": ["The spectrum is that of independent particles, without local fields or spin–orbit coupling. The free electrons' damping isn't calculated, but taken as 0.1 eV. The transitions between bands are smeared by 0.1 eV, and their lifetimes, which would smooth peaks and dips, are left out.", "A reflectance is a flat surface's at normal incidence, and the colour is that of its mirror reflection in daylight. They and ε are means over polarisations. The film is free-standing and has that mean ε, and the sunlight is AM1.5G. The sphere is far smaller than the wavelength, and a value for a range is a mean over photon energy.", "The lowest plasmon is taken as the first energy at which ε₁ rises through zero with an ε₂ under 2, or under 5 if that zero is sharp. The strongest peak of energy loss can lie far higher. Over 8 eV ε₁ often grazes zero, so the plasmon can be many eV wide, and another zero could have counted. Its energy hasn't been tested against measurement."], "caution": "The crystal's structure or ground state is in some doubt; see the notes after the results.", "structure": {"cell": {"a": 5.566, "b": 3.213, "c": 8.176, "beta": 102.49}, "sites": [["In", "4i", 0.4359, 0, 0.3092], ["Ga", "2a", 0, 0, 0]], "relaxed_in": "r²SCAN", "starting_structure": "a calculated one from the Alexandria database"}, "values": {"unscreened_plasma_energy_of_free_electrons_eV": 9.69, "least_unscreened_plasma_energy_over_polarisations_eV": 9.5, "polarisation_of_plasmon_and_onset": "none, as they are those of the mean ε", "lowest_plasmon_eV": 11.76, "interband_onset_eV": null, "reflectance_percent": {"450 nm": 88, "550 nm": 87, "633 nm": 86, "650 nm": 86}, "permittivity_at_633_nm": {"ε1": -38, "ε2": 22}, "interband_ε2": {"0.5 eV": 98, "0.75 eV": 72, "1 eV": 60, "1.25 eV": 47, "1.5 eV": 37, "2 eV": 20, "3 eV": 6.0, "5 eV": 1.2}, "plasmonic_quality_−ε1/ε2_at_633_nm": 1.7, "colour_CIELAB": {"L*": 95, "a*": -1, "b*": -1, "C*": 1}, "sunlight_absorbed_by_an_opaque_piece_percent": 12, "daylight_through_a_10_nm_film_percent": 12, "width_of_hyperbolic_range_eV": 0.0, "absorption_of_a_small_sphere_in_water_um2_per_um3": {"400 to 700 nm": 4.2, "700 to 1350 nm": 1.1}, "mean_interband_ε2_from_800_to_2500_nm": 61}, "ground_state": {"method": "r²SCAN", "program": "dft", "energy_above_hull_meV_per_atom": 82, "magnetic_order": "none"}, "notes_on_the_results": {"notes": ["The free electrons' plasma energy is 9.69 eV (10.0 perpendicular to the ab plane, 9.6 along b and 9.5 along a). With the transitions between bands, the lowest plasmon lies at 11.76 eV, where the mean ε₁ rises through zero and ε₂, with the free electrons' part, is 0.08.", "The mean ε₂ of the transitions between bands is already over 1 at 0.3 eV, the lowest energy that is looked at, so no onset is given. A clear window, in which it stays under 1 just above the plasmon, is looked for only where the plasmon lies under 5 eV.", "At 633 nm, depending on the polarisation, the reflectance runs from 83 to 87%, a contrast of 4 points.", "The absorption of a small sphere of it in water has no strong, clear peak between 0.5 and 5 eV, but rises to 59 μm² per μm³ by 5 eV. The sphere's plasmon needs ε₁ near −3.5 and a small ε₂.", "The remaining notes are on the crystal's structure and ground state.", "The crystal's relaxation moved far from the starting structure.", "The crystal's structure is within 0.1 Å of space group R-3m.", "Started from a learned potential's guess instead, DFT relaxes the crystal into another form, with space group P-3m1 and 24.29 Å³ per atom, which is 18 meV per atom lower.", "Another structure of this formula, one from Alexandria in space group I4/mcm, lies 25 meV per atom below the crystal."]}, "run_times": {"this_property": ["r²SCAN single point with independent-particle optics (3 atoms, 980 k-points, 490-point k-mesh for the optics, 43 bands, k·p interpolation between the k-points): 55 s on 4 vCPUs (Intel Xeon)."]}}